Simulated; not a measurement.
{"material": "amorphous Hf₈₀Zr₁₁Al₉ oxide", "family": "amorphous high-κ oxides", "design": {"base": "Hf", "second": "Al", "second_percent": 9, "third": "Zr", "third_percent": 11, "fourth": null, "fourth_percent": 0, "nitrogen": 0}, "nominal_atomic_percent": {"Al": 3.05, "Hf": 27.07, "O": 66.16, "Zr": 3.72}, "method": "One cell of this glass, which learned potentials quenched from the melt and DFT then relaxed. One cell's values scatter about the glass's. Springs kept the hot anions from pairing. So fast a quench leaves more disorder than a real glass has, and the composition may really crystallise or unmix. VASP then calculated the cells in r²SCAN+rVV10 at one k-point, without spin. A cell counts as relaxed if no force is over 0.15 eV/Å. A learned potential proposes how the ions follow a strain or a field, and directions in which it slides are pinned. That can leave one cell's modulus a fifth too high. The moduli are Voigt's averages, an upper bound. Neighbours are counted within 1.32 times the cation's usual distance to its three nearest anions, and their means are over the cations. The mean bond length averages each kind of bond's median. The formation energy is from the elements' crystals and molecules, whose runs had their own cutoff and k-meshes, with no correction. The electrons' responses are plain r²SCAN's. The spectrum is of independent electrons on a finer mesh, with the empty bands raised by HSE06's shift. Tauc's line is fitted where α is 30,000 to 200,000 per cm, and no gap is given where it ends well below the cells' lowest transitions. The index is at 633 nm, from ε∞ in a finite field, with that spectrum's dispersion.", "check_against_measurements": {"summary": "Against measurements on dense films and bulk glasses of oxides and oxynitrides, this method's mean error, and its root-mean-square error in a change, were: density 1% low and 5% (45 cases); Young's modulus 18% low and 21% (29 cases); index 1% high and 3% (34 cases); dielectric constant κ 3% low and 37% (76 cases); Tauc gap 13% low and 23% (31 cases, and 1 with no value). Over amorphous materials of all sorts, they were 1% high and 2% for 50 bond lengths, and 1% high and 13% for 53 coordination numbers. No formation energy or thermal conductivity was compared.", "properties": {"density": {"bar": "met", "least_change_taken_as_resolved": "12%"}, "Young's modulus": {"bar": "missed, with an error in a change of 21% (23% among films), against a bar of 11% and 64% for predicting no change", "least_change_taken_as_resolved": "26%"}, "refractive index": {"bar": "missed, with an error in a change of 4.1% among films, against a bar of 3.5% and 19% for predicting no change", "least_change_taken_as_resolved": "7%"}, "dielectric constant κ": {"bar": "missed, with an error in a change of 37% (45% among films), against a bar of 15% and 90% for predicting no change", "least_change_taken_as_resolved": "57%"}, "Tauc gap": {"bar": "missed, with an error in a change of 23%, against a bar of 9% and 39% for predicting no change", "least_change_taken_as_resolved": "26%"}, "mean bond length": {"bar": "missed, with an error in a change of 2.7% among films, against a bar of 2% and 22% for predicting no change", "least_change_taken_as_resolved": "4%"}, "mean coordination number": {"bar": "missed, with an error in a change of 13% (15% among films), against a bar of 10% and 69% for predicting no change", "least_change_taken_as_resolved": "17%"}}}, "atoms_in_the_cell": {"Al": 2, "Hf": 27, "O": 65, "Zr": 4}, "density_g_per_cm3": 8.986, "youngs_modulus_gpa": 161.875, "mean_coordination": 6.394, "mean_bond_length_angstrom": 2.1, "formation_energy_ev_per_atom": -3.707, "bulk_modulus_gpa": 132.949, "shear_modulus_gpa": 62.4, "failures": [], "structure_from_the_learned_potential": {"cubic_cell_side_angstrom": 10.539, "positions_angstrom": {"Al": [[10.115, 10.482, 9.858], [5.974, 9.816, 5.93]], "Hf": [[9.755, 10.538, 3.233], [2.133, 9.83, 1.647], [1.411, 8.185, 9.11], [8.092, 0.933, 7.377], [3.425, 1.374, 4.813], [1.045, 0.096, 6.671], [9.208, 7.819, 1.657], [4.753, 9.445, 3.168], [5.363, 2.683, 7.922], [3.674, 4.88, 9.901], [9.261, 4.672, 2.559], [3.664, 4.537, 6.006], [5.506, 7.583, 0.615], [0.54, 5.96, 6.531], [0.124, 2.999, 5.092], [1.46, 6.87, 3.452], [5.977, 6.592, 7.606], [4.074, 4.521, 2.778], [7.551, 3.611, 10.221], [1.365, 2.284, 0.8], [8.672, 6.802, 9.028], [0.516, 5.404, 0.044], [7.255, 2.312, 3.537], [4.69, 10.074, 8.671], [8.975, 8.242, 5.528], [3.335, 8.006, 5.937], [7.67, 4.315, 6.172]], "O": [[9.411, 1.944, 3.969], [0.168, 9.728, 8.259], [9.994, 1.677, 6.957], [3.163, 0.241, 3.175], [7.822, 4.284, 4.128], [7.499, 2.731, 8.288], [8.11, 6.344, 2.621], [1.428, 1.48, 5.113], [7.746, 9.844, 6.091], [10.287, 7.434, 10.223], [9.264, 9.866, 1.014], [5.361, 5.92, 1.839], [3.72, 4.063, 8.162], [5.747, 4.501, 6.806], [0.229, 4.526, 3.926], [6.867, 1.699, 0.171], [3.145, 3.379, 4.207], [0.265, 3.826, 1.401], [2.264, 6.404, 10.001], [10.408, 6.958, 4.85], [0.035, 1.719, 9.92], [0.005, 6.299, 1.94], [5.31, 0.343, 4.643], [2.269, 6.098, 5.242], [3.021, 8.202, 3.937], [3.442, 3.544, 1.014], [5.533, 8.319, 4.753], [7.344, 2.336, 5.693], [8.005, 3.305, 1.735], [7.83, 0.562, 2.69], [6.298, 8.348, 2.339], [0.114, 5.354, 8.554], [10.291, 9.849, 5.224], [8.412, 0.139, 9.211], [5.46, 0.253, 1.745], [3.801, 8.613, 1.401], [2.941, 1.005, 0.713], [8.918, 5.118, 0.041], [4.941, 5.379, 4.418], [0.699, 0.89, 2.135], [1.706, 3.792, 9.834], [2.929, 10.107, 6.079], [1.076, 9.68, 10.514], [5.587, 3.809, 10.054], [0.663, 8.711, 2.58], [7.269, 7.911, 8.204], [1.588, 4.014, 6.542], [4.256, 2.476, 6.282], [2.564, 5.709, 2.331], [7.68, 7.662, 0.262], [4.509, 1.47, 9.285], [1.665, 7.72, 7.118], [1.922, 1.502, 7.874], [8.732, 8.687, 3.504], [9.654, 4.282, 6.419], [5.065, 6.426, 9.5], [7.368, 6.53, 5.638], [5.451, 2.84, 2.688], [5.818, 9.403, 10.099], [7.543, 5.303, 8.298], [4.11, 6.397, 6.847], [5.043, 8.766, 7.091], [3.143, 9.029, 9.041], [5.978, 0.633, 7.35], [9.612, 7.299, 7.24]], "Zr": [[0.773, 2.972, 8.183], [4.815, 1.919, 0.819], [6.418, 6.656, 3.725], [7.282, 10.399, 0.697]]}}, "structure_relaxed_by_dft": {"cubic_cell_side_angstrom": 10.508, "positions_angstrom": {"Al": [[10.091, 10.449, 9.835], [5.954, 9.794, 5.916]], "Hf": [[9.724, 0.014, 3.234], [2.129, 9.774, 1.647], [1.395, 8.141, 9.066], [8.085, 0.936, 7.35], [3.429, 1.373, 4.779], [1.063, 0.074, 6.65], [9.185, 7.8, 1.663], [4.752, 9.413, 3.15], [5.346, 2.673, 7.891], [3.665, 4.862, 9.87], [9.232, 4.64, 2.58], [3.65, 4.523, 5.99], [5.498, 7.547, 0.601], [0.534, 5.95, 6.494], [0.175, 2.996, 5.081], [1.435, 6.822, 3.439], [5.956, 6.59, 7.571], [4.04, 4.499, 2.768], [7.522, 3.598, 10.204], [1.379, 2.277, 0.814], [8.657, 6.781, 9.002], [0.528, 5.388, 0.076], [7.213, 2.3, 3.547], [4.677, 10.043, 8.644], [8.928, 8.22, 5.518], [3.339, 7.984, 5.895], [7.651, 4.312, 6.174]], "O": [[9.393, 2.005, 3.924], [0.147, 9.707, 8.232], [9.982, 1.675, 6.92], [3.166, 0.242, 3.147], [7.752, 4.293, 4.126], [7.471, 2.72, 8.265], [8.088, 6.316, 2.61], [1.432, 1.442, 5.084], [7.724, 9.83, 6.07], [10.255, 7.411, 10.217], [9.249, 9.842, 1.012], [5.343, 5.87, 1.826], [3.693, 4.033, 8.138], [5.723, 4.497, 6.791], [0.246, 4.573, 3.957], [6.842, 1.702, 0.162], [3.079, 3.375, 4.189], [0.259, 3.796, 1.433], [2.264, 6.395, 9.967], [10.36, 6.956, 4.827], [0.045, 1.716, 9.893], [10.495, 6.264, 1.948], [5.321, 0.354, 4.616], [2.265, 6.088, 5.22], [2.998, 8.181, 3.895], [3.418, 3.506, 1.018], [5.491, 8.29, 4.753], [7.333, 2.328, 5.692], [7.938, 3.311, 1.744], [7.811, 0.57, 2.687], [6.275, 8.288, 2.341], [0.149, 5.379, 8.524], [10.252, 9.834, 5.209], [8.385, 0.151, 9.195], [5.46, 0.24, 1.734], [3.8, 8.575, 1.381], [2.933, 0.973, 0.698], [8.922, 5.072, 0.021], [4.9, 5.362, 4.41], [0.706, 0.874, 2.135], [1.699, 3.783, 9.825], [2.966, 10.085, 6.046], [1.078, 9.631, 10.475], [5.559, 3.809, 10.029], [0.642, 8.662, 2.568], [7.258, 7.905, 8.179], [1.59, 4.002, 6.519], [4.26, 2.48, 6.237], [2.537, 5.686, 2.272], [7.652, 7.614, 0.262], [4.506, 1.465, 9.263], [1.647, 7.75, 7.055], [1.93, 1.497, 7.836], [8.685, 8.673, 3.499], [9.634, 4.262, 6.408], [5.046, 6.402, 9.461], [7.34, 6.519, 5.633], [5.396, 2.807, 2.713], [5.799, 9.365, 10.073], [7.53, 5.294, 8.254], [4.071, 6.375, 6.851], [5.041, 8.726, 7.077], [3.119, 9.008, 8.991], [5.956, 0.632, 7.321], [9.594, 7.289, 7.22]], "Zr": [[0.774, 2.965, 8.173], [4.79, 1.9, 0.817], [6.399, 6.607, 3.704], [7.271, 10.373, 0.682]]}}, "run_times": ["melt and quench on the learned potential PET-MAD-S 1.6 (with VASP's single points, to correct its pressure), 6 runs (98 to 103 atoms): 5,572 to 10,737 s each on 4 vCPUs (AMD EPYC, Intel Xeon).", "r²SCAN+rVV10 relaxation in VASP, 6 runs (98 to 103 atoms): 286 to 463 s each on 16 vCPUs (AMD EPYC, Intel Xeon).", "r²SCAN response to a field in VASP, 4 runs (98 to 103 atoms): 1,055 to 2,575 s each on 16 vCPUs (AMD EPYC, Intel Xeon).", "r²SCAN+rVV10 force constants in VASP, 4 runs (98 to 103 atoms): 808 to 1,071 s each on 16 vCPUs (AMD EPYC).", "r²SCAN+rVV10 elastic constants in VASP, 5 runs (98 to 103 atoms): 805 to 1,424 s each on 16 vCPUs (AMD EPYC).", "HSE06 levels in VASP, 4 runs (98 to 103 atoms): 205 to 630 s each on 16 vCPUs (AMD EPYC).", "r²SCAN optical spectrum in VASP, 4 runs (98 to 103 atoms): 458 to 2,298 s each on 16 vCPUs (AMD EPYC, Intel Xeon).", "r²SCAN+rVV10 elastic constants in VASP, with no result: 928 s on 16 vCPUs (AMD EPYC)."]}